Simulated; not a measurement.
{"formula": "MgZnS2", "space_group": "Cm", "property": "effective masses", "method": {"name": "r²SCAN without spin–orbit coupling or phonons, as the bare bands' conductivity masses, averaged over each edge's carriers at 300 K", "program": "The DFT code and BoltzTraP2 26.3.1", "known_error": "In our tests against HSE06 with spin–orbit coupling, r²SCAN's mean masses were 8% off for the electrons of 12 semiconductors and 13% off for the holes of nine, which were mostly too light."}, "notes": ["A carrier's mass is the harmonic mean over directions.", "The distance to the next band is the least at one k-point, among the states within 0.1 eV of the edge.", "The remaining notes are on the crystal's structure and ground state.", "The gap in r²SCAN is typically 20 to 30% too narrow, by our tests."], "values": {"electron_mass_mₑ": 0.25, "electron_masses_by_direction_mₑ": {"along b": 0.23, "at 11° from the normal to the ab plane": 0.26, "at 11° from a": 0.27}, "electron_density_of_states_mass_mₑ": 0.24, "effective_density_of_conduction_states_at_300_K_per_cm3": 3e+18, "conduction_bottom_at": "Γ", "distance_to_the_next_conduction_band_eV": 0.96, "hole_mass_mₑ": 1.2, "hole_masses_by_direction_mₑ": {"along b": 0.95, "at 15° from the normal to the bc plane": 1.1, "at 15° from c": 1.7}, "hole_density_of_states_mass_mₑ": 2.9, "effective_density_of_valence_states_at_300_K_per_cm3": 1.2e+20, "valence_top_at": "Γ", "distance_to_the_next_valence_band_eV": 0.0}, "structure": {"cell": {"a": 12.955, "b": 3.899, "c": 6.781, "beta": 99.9}, "sites": [["Mg", "2a", 0, 0, 0], ["Mg", "2a", 0.2462, 0, 0.7398], ["Zn", "2a", 0.4947, 0, 0.4924], ["Zn", "2a", 0.7485, 0, 0.249], ["S", "2a", 0.1913, 0, 0.0678], ["S", "2a", 0.4372, 0, 0.8008], ["S", "2a", 0.6784, 0, 0.5451], ["S", "2a", 0.9322, 0, 0.3161]], "relaxed_in": "r²SCAN", "starting_structure": "a calculated one from the Alexandria database"}, "ground_state": {"method": "r²SCAN", "program": "dft", "energy_above_hull_meV_per_atom": 28, "magnetic_order": "none"}, "notes_on_the_results": {"notes": ["Two bands meet at the valence top."]}, "run_times": {"this_property": ["r²SCAN single point with band energies (8 atoms, 60 k-points, bands at 91 k-points): 17 s on 4 vCPUs (AMD EPYC).", "r²SCAN single point with band energies, 4 runs (8 atoms, 60 k-points): from 10 s (bands at 278 k-points) to 14 s (bands at 320 k-points) on 16 vCPUs (AMD EPYC), summing to 48 s.", "BoltzTraP2, band interpolation and Boltzmann transport (8 atoms, 5 bands, 608 irreducible k-points): 8 s on 4 vCPUs (AMD EPYC).", "Together these used 14 vCPU-minutes."]}}